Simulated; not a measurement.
{"formula": "BaAgSF", "space_group": "P4/nmm", "property": "point defect", "of": {"defect": "K on Ba's site"}, "method": {"name": "HSE06 supercell at one k-point, with the atoms held where r²SCAN left them after a search in PBEsol, and corrected for its size", "program": "VASP 6.6.1, with our DFT code for the band gap and the permittivities, and pydefect 0.10.1 for the correction"}, "notes": ["Charges from +1 to −1 were calculated, in a supercell of 48 atoms whose images lie 9.5 Å apart. There, at one mean-value k-point, away from Γ, VASP relaxed seven defect structures with PBEsol, and then, with r²SCAN, the best at each charge that the defect held. A relaxation stops, often at its first step in the second functional, once it is predicted to gain under 4 meV more in the first or 8 meV in the second, and that gain is counted. One that runs out of steps may have up to 50 meV left. The size correction (after Kumagai and Oba) uses a static permittivity of 12.3 to 17.7 by axis.", "Only the nearest neighbours are listed, so longer bonds may be left out.", "The remaining notes are on the crystal's structure and ground state.", "r²SCAN puts Cu's and Ag's filled d levels too high, so such a compound's gap is typically 0.6 to 1.1 eV too narrow, and can close."], "caution": "Some of these results are doubtful; see the notes after them.", "structure": {"origin_choice": 2, "cell": {"a": 4.245, "c": 9.37}, "sites": [["Ag", "2a", 0.75, 0.25, 0], ["Ba", "2c", 0.25, 0.25, 0.3339], ["S", "2c", 0.25, 0.25, 0.8239], ["F", "2b", 0.75, 0.25, 0.5]], "relaxed_in": "r²SCAN", "starting_structure": "a calculated one from the Materials Project"}, "values": {"host_band_gap_eV": 2.52, "stable_charges": [0, -1], "transition_levels": [{"charges": "0/-1", "above_valence_band_eV": 0.07, "below_conduction_band_eV": 2.45, "kind": "shallow acceptor"}]}, "ground_state": {"method": "r²SCAN", "program": "our DFT code", "energy_above_hull_meV_per_atom": 0, "magnetic_order": "none"}, "notes_on_the_results": {"notes": ["VASP then ran HSE06 on two of the defect's structures and on the perfect cell, with the atoms held. Those are the states that were stable in r²SCAN or might become so, and the hybrid hasn't tested any other charge. The valence-band top is the perfect cell's highest level, moved by r²SCAN's step from its k-point to the true top, and the gap of 2.5 eV is HSE06's by our DFT code.", "As the Fermi level rises through the gap, the defect's charge goes from 0 to −1. (0/−1) is shallow: no deeper state of its hole was found, and a hydrogen-like model with a calculated band mass of 1.3 free-electron masses binds it by roughly 0.074 eV. No positive state was found to be stable in the gap.", "Counting from the valence-band top, the study from r²SCAN's energies, in the same gap, has (0/−1) shallow, about 0.074 eV from the valence-band top by a hydrogen-like model.", "At a charge of −1, it has 4 F at 2.68 Å and 4 S at 3.42 Å, where Ba had 4 F at 2.63 Å and 4 S at 3.35 Å.", "In HSE06 some of the charge is in a band at a charge of 0, so that state is left out.", "These further numbers aren't settled. A state at a charge of 0 isn't counted, since some of the charge is in a band. If it is counted, then by HSE06's own states, at 0 and −1, (0/−1) lies 0.21 eV above the valence-band top. The energy of so spread a hole depends on the cell. At its one k-point, the perfect crystal's highest filled level lies 0.15 eV below the valence-band top, and the hole gains up to 0.13 eV by exchange with itself.", "A shallow level's depth isn't the hybrid's own, since the model takes its mass and permittivity from the study in r²SCAN. HSE06 often makes so wide a gap too narrow, by a few tenths of an eV or, in the widest, by over 2 eV, so levels may lie further from one edge or both than is given, and one just inside the true gap may be missed."], "on_the_method": {"known_error": "Only two deep acceptors' levels were checked, which were 0.06 and 0.13 eV deeper than measured."}}, "run_times": {"this_property": ["Our DFT code, r²SCAN single point (8 atoms, 64 k-points): 4 s on 4 vCPUs (Intel Xeon 6975P-C).", "Our DFT code, HSE06 single point (8 atoms, 64 k-points): 10 s on 16 vCPUs (AMD EPYC).", "Our DFT code, r²SCAN single point with band energies (8 atoms, 147 k-points, bands at 4 k-points): 12 s on 4 vCPUs (Intel Xeon Platinum 8259CL).", "Our DFT code, r²SCAN DFPT Γ-point phonons, permittivity and Born charges with their ground state (8 atoms, 100 k-points, further k-points of its own for the field's response): 27 s on 16 vCPUs (AMD EPYC).", "pydefect, finite-size charge corrections, 7 runs: 2 to 3 s each on 4 vCPUs (AMD EPYC), summing to 15 s.", "Its runs, timed or not, include those on the perfect crystal, and the semilocal search for the defect's structures."]}}